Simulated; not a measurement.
{"molecule": "Si(NEtMe)(OMe)2", "what": "The cross section and rate for the ionisation of (ethylmethylamido)dimethoxosilicon by electrons, with its polarisability, in the gas", "formula": "C5H14NO2Si", "ligands": {"NEtMe": "ethylmethylamido", "OMe": "methoxo"}, "about": "Each species is calculated as one molecule in vacuum, in its lowest form found. Molecules are chosen to fill series, and some have never been made.", "series": ["The ions of Si(OMe)2X, in the gas", "The ions of Si(NEtMe)X2, in the gas"], "method": {"structure": "The lowest form found of the neutral, a doublet, from starts that the learned potential OrbMol-v2 proposed. It was relaxed in ωB97X-D3(BJ), in PySCF.", "cross_section": "The binary-encounter-Bethe (BEB) model of Kim and Rudd (Phys. Rev. A 50, 3954), a formula with no fitted constant, on the binding and kinetic energies of Hartree–Fock orbitals from PySCF 2.15.1. Those are in def2-TZVP. The level with the largest share (95%) of the orbital that ωB97X-D3(BJ)'s ion lacks is moved to ωB97M-V's vertical ionisation energy, as is any that lies above that, and the others keep Hartree–Fock's energies, which are often too deep. The rates depend strongly on those levels, so they're rougher than the peak. It's the total over all the ions that a collision gives, but leaves out excitation followed by autoionisation. Orbitals of like energies are listed together. Atoms beyond Ne have that basis uncontracted, and SBKJC core potentials, after Huo and Kim (Chem. Phys. Lett. 319, 576). Ionisation from those cores is left out.", "on_G₀W₀'s_levels": "The same sum, on ωB97X-D3(BJ)'s orbitals in that basis, with their binding energies from PySCF's G₀W₀ (density-fitted, by analytic continuation), and with no level moved. Each estimates a band of the photoelectron spectrum, without spin–orbit coupling, though beyond about 20 eV a real band often breaks up into satellites. Levels that DFT puts deeper than 40 eV only keep DFT's energies, and are marked so. A level's make-up is Löwdin's, in the free atoms' orbitals. Each spin has levels of its own, which only roughly stand for the ion's multiplets.", "dipole_and_polarisability": "ωB97M-V without its VV10 term, in PySCF, with all electrons in x2c-TZVPPall and diffuse functions. The polarisability is the electronic part alone, from the dipole in small static fields."}, "checks_against_measurements": ["On 13 measured peak cross sections of main-group molecules (etchants, CO2 and halides of Si, Ga, Ge and Sn), BEB on Hartree–Fock's levels is off by a mean of 1.54 Å² (20.6%), and it misses the limits that were set beforehand (20% in values, 50% in their differences, and 85% of those with the right sign). Its mean signed error is -9.8%, and its largest is 3.71 Å². Its differences between related molecules are 38% off, and 10 of the 11 that are clearly not zero have the right sign. On those 13, BEB on G₀W₀'s levels is off by 22.7%, and misses the limits too. On 7 more (alcohols, oxides of nitrogen and C2H2), which are too few to judge, the two are off by 12.5% and 20.6%, or 16.1% and 19.5% with a rough value for SiMe4.", "The rates, and the cross sections away from the peak, aren't checked.", "On 240 measured photoelectron bands up to 20 eV, of 50 small closed-shell molecules with no metal (matched in order), G₀W₀ is off by a mean of 0.24 eV (1.6%) and at most 1.0 eV, which passes the limit of 3% that was set beforehand. On 58 measured first bands of closed shells, many with heavy atoms, G₀W₀ is off by a mean of 0.15 eV (1.3%) and at most 0.5 eV, which passes the limit of 3% that was set beforehand. Radicals' aren't checked.", "On 16 measured polarisabilities (of hydrides, halides, three metallocenes and OsO4), ωB97M-V is off by a mean of 0.31 Å³ (3.6%), which passes the limit of 6% that was set beforehand, as do its trends. It had no case like this one, so this counts as unchecked."], "vertical_ionisation_energy_eV": {"ωB97M-V": 7.01, "PBE0-D3(BJ)": 7.1, "r²SCAN-D4": 7.03, "B2GP-PLYP-D3(BJ)": 7.0, "CCSD(T)": 7.01}, "Hartree–Fock_orbitals_[binding_eV,kinetic_eV,electrons]": [[8.4, 33.1, 1, "moved to the ionisation energy"], [9.6, 41.1, 1], [10.5, 38.6, 1], [12.2, 52.5, 3], [12.5, 51.1, 1], [12.7, 43.8, 1], [12.9, 37.7, 2], [13.2, 39.9, 2], [13.5, 37.8, 2], [13.9, 34.0, 3], [14.8, 28.8, 2], [15.1, 34.2, 2], [15.9, 32.9, 2], [16.5, 38.0, 5], [16.8, 37.8, 1], [17.0, 32.3, 3], [17.3, 33.3, 1], [17.7, 41.5, 2], [18.0, 32.8, 2], [19.3, 38.2, 2], [22.0, 36.0, 2], [24.5, 38.3, 2], [25.2, 40.3, 4], [27.3, 37.0, 2], [32.5, 46.3, 2], [36.4, 69.3, 3], [36.9, 67.0, 1], [306.2, 436.0, 10], [422.7, 601.8, 2], [559.0, 794.4, 4]], "BEB_cross_section_Å²": {"8 eV": 0.149, "10 eV": 0.474, "12 eV": 0.935, "15 eV": 2.4, "20 eV": 6.5, "30 eV": 13.4, "50 eV": 19.5, "70 eV": 21.1, "100 eV": 20.9, "200 eV": 16.9, "500 eV": 10.1, "1000 eV": 6.14}, "its_peak": {"eV": 80, "Å²": 21.2}, "BEB_rate_coefficient_for_Maxwellian_electrons_m³_per_s": {"kT = 2 eV": {"value": 6.6e-16, "with_the_methods'_highest_and_lowest_ionisation_energies": [6.4e-16, 6.7e-16]}, "kT = 3 eV": {"value": 4.2e-15, "with_the_methods'_highest_and_lowest_ionisation_energies": [4.1e-15, 4.2e-15]}, "kT = 5 eV": {"value": 2.5e-14, "with_the_methods'_highest_and_lowest_ionisation_energies": [2.5e-14, 2.5e-14]}, "kT = 10 eV": {"value": 1.3e-13, "with_the_methods'_highest_and_lowest_ionisation_energies": [1.3e-13, 1.3e-13]}}, "on_G₀W₀'s_levels": {"G₀W₀_levels_[binding_eV,kinetic_eV,electrons,make-up]": [[7.5, 34.3, 1, "30% Si 3p, 23% N 2p"], [8.7, 42.6, 1, "63% N 2p"], [9.4, 41.9, 1, "48% N 2p"], [10.8, 57.6, 2, "74% O 2p"], [11.1, 54.5, 2, "66% O 2p"], [11.6, 48.5, 1, "52% O 2p"], [11.9, 43.8, 2, "38% O 2p, 24% H 1s"], [12.1, 41.0, 1, "29% O 2p, 29% H 1s"], [12.5, 37.5, 2, "38% C 2p, 34% H 1s"], [12.8, 35.7, 2, "42% C 2p, 31% H 1s"], [13.2, 33.1, 2, "61% C 2p, 27% H 1s"], [14.0, 29.6, 2, "62% C 2p, 33% H 1s"], [14.2, 35.0, 2, "48% C 2p, 23% H 1s"], [14.8, 34.1, 2, "52% C 2p, 22% H 1s"], [15.3, 36.3, 6, "46% C 2p, 25% O 2p"], [15.8, 32.4, 4, "47% C 2p, 20% H 1s"], [16.3, 40.5, 1, "35% C 2p, 35% O 2p"], [16.4, 41.8, 1, "38% O 2p, 33% C 2p"], [16.5, 32.8, 2, "40% C 2p, 22% O 2p"], [17.6, 37.4, 2, "29% C 2p, 25% O 2p"], [19.8, 37.0, 2, "29% H 1s, 25% C 2s"], [21.8, 40.1, 2, "38% C 2s, 32% H 1s"], [22.5, 41.5, 4, "38% C 2s, 29% H 1s"], [24.0, 38.0, 2, "53% C 2s, 26% H 1s"], [27.7, 47.1, 2, "43% N 2s, 26% C 2s"], [30.8, 69.4, 3, "65% O 2s"], [31.3, 66.5, 1, "64% O 2s"], [280.2, 435.6, 10, "99% C 1s", "DFT's"], [391.8, 601.4, 2, "100% N 1s", "DFT's"], [522.7, 793.8, 4, "100% O 1s", "DFT's"]], "BEB_cross_section_Å²": {"8 eV": 0.067, "10 eV": 0.463, "12 eV": 1.16, "15 eV": 3.27, "20 eV": 8.36, "30 eV": 16.1, "50 eV": 22.6, "70 eV": 24.1, "100 eV": 23.6, "200 eV": 18.9, "500 eV": 11.2, "1000 eV": 6.78}, "its_peak": {"eV": 76, "Å²": 24.2}, "BEB_rate_coefficient_for_Maxwellian_electrons_m³_per_s": {"kT = 2 eV": 7.4e-16, "kT = 3 eV": 5.1e-15, "kT = 5 eV": 3.1e-14, "kT = 10 eV": 1.6e-13}, "agreement": "Its first level, at 7.46 eV, is 6% above ωB97M-V's vertical ionisation energy. Its peak is 14% above that on Hartree–Fock's levels, and its rate at kT = 3 eV is 23% above theirs."}, "in_ωB97M-V": {"dipole_moment_D": 1.21, "mean_polarisability_Å³": 16.5}, "atoms_in_ωB97X-D3(BJ)_Å": "Si 0.000 0.000 0.000; C -0.812 0.172 3.702; C 0.347 -0.147 2.759; N 0.325 0.665 1.547; C 0.857 2.009 1.691; H -1.771 -0.025 3.199; H -0.760 -0.449 4.610; H -0.799 1.227 4.017; H 0.297 -1.208 2.473; H 1.314 -0.002 3.278; H 1.901 1.999 2.056; H 0.842 2.528 0.721; H 0.258 2.606 2.400; C -1.529 -2.119 -0.707; O -1.057 -1.239 0.301; H -2.029 -1.567 -1.522; H -0.707 -2.713 -1.142; H -2.256 -2.807 -0.251; C -1.879 1.818 -0.626; O -0.670 1.152 -0.976; H -2.202 2.426 -1.484; H -1.730 2.479 0.244; H -2.677 1.097 -0.380", "run_times": ["ωB97X-D3(BJ) relaxations of a neutral species, with its vibrations, and its single points in four functionals and with spin–orbit coupling, and its ions at that structure, its Hartree–Fock orbitals and its dipole in small fields, in PySCF (23 atoms): 2,312 s on 8 vCPUs (AMD EPYC).", "ωB97X-D3(BJ) single points of a neutral and its cation, with the neutral's Hartree–Fock orbitals and G0W0 levels, in PySCF (23 atoms): 279 s on 8 vCPUs (AMD EPYC)."]}